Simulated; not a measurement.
{"formula": "BaZnSnS4", "space_group": "Fdd2", "property": "spin–orbit splittings at the band edges", "method": {"name": "r²SCAN with spin–orbit coupling", "program": "dft", "known_error": "In our tests on 11 semiconductors with no atom heavier than tellurium, r²SCAN's split-off energies were typically 5% under the measured ones (in Carrier and Wei, arXiv:cond-mat/0403409), while its gaps are usually too narrow, and its spin splittings have had only one test against measurement (Sakano et al., arXiv:1205.3005)."}, "notes": ["The bands, and so the gap, were made self-consistent with spin–orbit coupling, with no atom moved.", "The remaining notes are on the crystal's structure and ground state.", "The gap in r²SCAN+rVV10 is typically 20 to 30% too narrow, by our tests."], "caution": "Some of these results are doubtful; see the notes after them.", "values": {"r²SCAN_gap_without_the_coupling_eV": 2.79, "r²SCAN_gap_with_the_coupling_eV": 2.77, "valence_top_at": "Γ", "conduction_bottom_at": "Γ", "valence_spin_splitting_meV": 0, "valence_spin_splitting_coefficient_α_eV_Å": "under 0.05", "conduction_spin_splitting_meV": 0, "conduction_spin_splitting_coefficient_α_eV_Å": "under 0.05"}, "measured": ["Measured: band gap 3.25 eV (orthorhombic)."], "structure": {"cell": {"a": 21.391, "b": 21.868, "c": 12.689}, "sites": [["Ba", "8a", 0, 0, 0.0034], ["Ba", "8a", 0, 0, 0.5], ["Ba", "16b", 0.001, 0.2482, 0.0019], ["Zn", "16b", 0.0723, 0.1253, 0.2143], ["Zn", "16b", 0.1115, 0.1246, 0.7501], ["Sn", "16b", 0.0701, 0.375, 0.2917], ["Sn", "16b", 0.1132, 0.3757, 0.752], ["S", "16b", 0.0277, 0.3759, 0.6327], ["S", "16b", 0.0327, 0.124, 0.8718], ["S", "16b", 0.0457, 0.1261, 0.3886], ["S", "16b", 0.0482, 0.3742, 0.1083], ["S", "16b", 0.1248, 0.4573, 0.3776], ["S", "16b", 0.1263, 0.4569, 0.8791], ["S", "16b", 0.125, 0.0431, 0.1294], ["S", "16b", 0.1245, 0.0432, 0.6266]], "relaxed_in": "r²SCAN+rVV10", "starting_structure": "a measured one from the Crystallography Open Database"}, "ground_state": {"method": "r²SCAN+rVV10", "program": "dft", "energy_above_hull_meV_per_atom": 10, "magnetic_order": "none"}, "notes_on_the_results": {"notes": ["Without the coupling, the valence edge at Γ has three levels within 92 meV. With it, the second pair of levels there lies 66 meV lower than the first, and the third 148 meV lower. The closest fit to one threefold level has a split-off energy of 96 meV. That doesn't count as a value, since without the coupling another level lies only 88 meV beyond them, and may be among those pairs.", "Without the coupling, the conduction edge isn't a threefold level that lies clear of the other bands, so it gets no split-off energy.", "Spins at the valence edge: the band's two branches lie within 1 meV of each other. Near Γ they have no splitting that is linear in k, or one with a coefficient under 0.05 eV Å. The fit gives about 0.009, which is too small to be resolved here.", "Spins at the conduction edge: the band's two branches lie within 1 meV of each other. Near Γ they have no splitting that is linear in k, or one with a coefficient under 0.05 eV Å. The fit gives about 0.011, which is too small to be resolved here."]}, "run_times": {"this_property": ["r²SCAN single point, 2 runs (56 atoms): 15 s (2×2×2 k-mesh) and 43 s (3×3×3 k-mesh) on 16 vCPUs (AMD EPYC).", "r²SCAN single point with band energies, 2 runs (56 atoms, 2×2×2 k-mesh): 27 s (bands at 4 k-points) and 60 s (bands at 35 k-points) on 16 vCPUs (AMD EPYC).", "r²SCAN+SOC single point with band energies (56 atoms, 2×2×2 k-mesh, with a search for the band edges over many further k-points): 11 min on 16 vCPUs (AMD EPYC).", "Together these used 3.5 vCPU-hours."]}}